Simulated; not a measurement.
{"formula": "GaBr2F", "space_group": "Pnna", "property": "orbital make-up of the electronic states", "method": {"name": "r²SCAN+rVV10, with Löwdin's projections of the states", "program": "our DFT code", "known_error": "In our tests on 61 crystals, our DFT code and VASP agreed within 0.05 eV on a centre and 1 point on a share nine times in ten, but another choice of orbitals often changes a share by 10 to 60% of itself, and typically moves a centre by 0.1 eV, or by 0.3 for an early metal's d and 0.7 for a metal's p."}, "notes": ["Our DFT code projects the states on free atoms' orbitals, made orthogonal by Löwdin's method, and our own script averages over energy, so counts and shares are approximate.", "A shell's centre is the mean energy of the middle 80% of its filled states, over all its element's atoms, and its marks are the means around their 10% and 90% points. Its count includes its share of the bonds, so a formally empty shell has one too.", "What a shell has below the lowest energy that is counted, as in the 2s bands of N, O and F, is left out, so its count can be short.", "Energies are from the valence-band top, and states are counted down to −12 eV, or −17 for Ga 4s. A shell may have gaps between its marks, so its centre is a mean and needn't be a level. Weight in a distant band can pull a mark far out, and the centre too.", "The shares of the highest filled and the lowest empty state are means over any states that are degenerate with them. Those within 0.3 eV can differ, since a flatter band nearby can outweigh that state.", "The rest of the states lies in shells that aren't named, such as most elements' outer s, or in no orbital, as between the atoms.", "These states are calculated without spin–orbit coupling, which would split Br 4p.", "The remaining notes are on the crystal's structure and ground state.", "The gap of a halide in r²SCAN+rVV10 is typically 25 to 35% too narrow, by our tests."], "structure": {"cell": {"a": 6.467, "b": 4.517, "c": 15.566}, "sites": [["Ga", "4c", 0.25, 0, 0.1648], ["Br", "8e", -0.0108, 0.2503, 0.1027], ["F", "4d", 0.3637, 0.25, 0.25]], "relaxed_in": "r²SCAN+rVV10", "starting_structure": "a calculated one from the Alexandria database"}, "values": {"filled_shells": {"Ga 4s": {"electrons_per_atom": 0.8, "centre_eV": -6.88, "lower_mark_eV": -13.9, "upper_mark_eV": -3.4}, "Ga 4p": {"electrons_per_atom": 0.8, "centre_eV": -3.01, "lower_mark_eV": -6.0, "upper_mark_eV": -0.8}, "Br 4p": {"electrons_per_atom": 5.3, "centre_eV": -1.2, "lower_mark_eV": -3.2, "upper_mark_eV": -0.3}, "F 2p": {"electrons_per_atom": 5.5, "centre_eV": -4.99, "lower_mark_eV": -7.3, "upper_mark_eV": -3.5}}, "shares_within_0.3_eV_of_the_valence_band_top_percent": {"Br 4p": 98, "Ga 4p": 1, "F 2p": 1, "the rest": 1}, "shares_within_0.3_eV_of_the_conduction_band_bottom_percent": {"Ga 4s": 53, "Br 4p": 32, "F 2p": 2, "Ga 4p": 2, "the rest": 11}, "shares_of_the_highest_filled_state_percent": {"Br 4p": 97, "Ga 4p": 1, "F 2p": 1, "the rest": 1}, "shares_of_the_lowest_empty_state_percent": {"Ga 4s": 56, "Br 4p": 31, "F 2p": 2, "the rest": 12}}, "ground_state": {"method": "r²SCAN+rVV10", "program": "our DFT code", "energy_above_hull_meV_per_atom": 60, "magnetic_order": "none"}, "run_times": {"this_property": ["Our DFT code, r²SCAN+rVV10 single point with density of states (16 atoms, 72 k-points, 432-point k-mesh for the density of states): 37 s on 16 vCPUs (Intel Xeon)."]}}